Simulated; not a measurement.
{"formula": "PtAu3", "space_group": "I4/mmm", "property": "relaxed structure and formation energy", "method": {"name": "r²SCAN", "program": "dft", "known_error": "On alloys and other crystals with few anions or none in our tests, it missed measured formation enthalpies by 0.05 eV per atom and volumes by 1.5% on average. Its competing phases and elements may have used any of our builds. Put on one zero, their energies agreed within 0.13 meV per atom in nine of ten, but about one magnetic run in fifty ended in another state."}, "notes": ["A learned potential took the relaxation's first steps, and DFT finished it. No distortion of lower symmetry was looked for, except any that an order of spins or orbitals brings, so the crystal may be unstable against one.", "The values with spin–orbit coupling rest on a further run, with no atom moved. All the others leave it out.", "The hull is built from a list of measured and predicted phases of these elements, in the same method. Most of those were relaxed by a learned potential and then loosely by DFT, which in a few left the potential's cell as it was.", "In our tests the cohesive energies of 22 transition metals missed by 0.4 eV per atom on average, and a compound carries its elements' errors in proportion.", "The states at the Fermi level are averaged over about 0.1 eV.", "A label such as Au1 counts that element's sites, in the structure's order.", "The formation energy is relative to fcc Pt and fcc Au."], "caution": "Some of these results are doubtful; see the notes after them.", "structure": {"cell": {"a": 4.165, "c": 7.798}, "sites": [["Pt", "2a", 0, 0, 0], ["Au", "2b", 0, 0, 0.5], ["Au", "4d", 0, 0.5, 0.25]], "relaxed_in": "r²SCAN", "before_relaxation": {"source": "a guess, made by putting other elements into another crystal's structure, and relaxing or resizing it with learned potentials", "space_group": "I4/mmm", "cell": {"a": 4.127, "c": 8.051}, "sites": [["Pt", "2a", 0, 0, 0], ["Au", "2b", 0, 0, 0.5], ["Au", "4d", 0, 0.5, 0.25]]}}, "values": {"formation_energy_eV_per_atom": 0.028, "energy_above_hull_meV_per_atom": 28, "cohesive_energy_eV_per_atom": 3.96, "band_gap_eV": 0.0, "states_at_fermi_level_per_eV_per_atom": 0.28, "unenhanced_sommerfeld_coefficient_mJ_per_K2_per_mol_of_atoms": 0.66, "density_g_per_cm3": 19.3, "volume_Å3_per_atom": 16.91, "magnetic_order": "none", "formation_energy_with_spin_orbit_eV_per_atom": 0.025, "band_gap_with_spin_orbit_eV": 0.0, "states_at_fermi_level_with_spin_orbit_per_eV_per_atom": 0.31, "dimensions_of_bonding": 3, "is_polar": false, "nearest_neighbours_Å": {"Au–Au": 2.85, "Pt–Au": 2.85}, "neighbours": {"Pt": "12 Au (8 at 2.85 and 4 at 2.95 Å) [cuboctahedron]", "Au1": "8 Au at 2.85 Å and 4 Pt at 2.95 Å [cuboctahedron]", "Au2": "4 Pt at 2.85 Å and 8 Au (4 at 2.85 and 4 at 2.95 Å) [cuboctahedron]"}, "lowest_mixture_of_other_formulas": [{"formula": "Au", "share_of_atoms": 0.75}, {"formula": "Pt", "share_of_atoms": 0.25}], "energy_above_that_mixture_meV_per_atom": 28}, "notes_on_the_results": {"notes": ["Another structure of this formula, one built by analogy with a form of PdAu₃, in space group Pm-3m, lies 3 meV per atom above the crystal, which counts as a tie, and has nearly the same volume.", "The relaxed crystal is itself among the listed phases, one built by analogy with a form of PdAu₃.", "No lower state came from starting with parallel spins."]}, "run_times": {"relaxation_and_ground_state": ["The learned potential PET-MAD, first guess at the structure, which DFT may not use (4 atoms): 11 s on 4 vCPUs (AMD EPYC).", "r²SCAN single point, 4 runs (4 atoms): from 7 s (128 k-points, spin-polarised) to 11 s (432 k-points, spin-polarised, light settings) on 4 vCPUs (Intel Xeon), summing to 38 s.", "r²SCAN relaxation (4 atoms, 600 k-points, 7 steps): 17 s on 4 vCPUs (Intel Xeon).", "r²SCAN relaxation (4 atoms, 3,456 k-points, 7 steps): 16 s on 16 vCPUs (Intel Xeon).", "r²SCAN single point with band energies (4 atoms, 800 k-points, bands at 301 k-points): 24 s on 4 vCPUs (Intel Xeon).", "r²SCAN single point with density of states (4 atoms, 2,025 k-points): 25 s on 4 vCPUs (Intel Xeon).", "r²SCAN+SOC single point with density of states (4 atoms, 2,025 k-points): 18 s on 16 vCPUs (Intel Xeon).", "Together these used 17 vCPU-minutes."]}}